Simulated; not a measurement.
{"formula": "TaMo3Ga2C2", "space_group": "P3m1", "property": "relaxed structure and formation energy", "method": {"name": "r²SCAN", "program": "dft", "known_error": "On alloys and other crystals with few anions or none in our tests, it missed measured formation enthalpies by 0.05 eV per atom and volumes by 1.5% on average. Its competing phases and elements may have used any of our builds. Put on one zero, their energies agreed within 0.13 meV per atom in nine of ten, but about one magnetic run in fifty ended in another state."}, "notes": ["A learned potential took the relaxation's first steps, and DFT finished it. No distortion of lower symmetry was looked for, except any that an order of spins or orbitals brings, so the crystal may be unstable against one.", "The values with spin–orbit coupling rest on a further run, with no atom moved. All the others leave it out.", "The hull is built from a list of measured and predicted phases of these elements, in the same method. Most of those were relaxed by a learned potential and then loosely by DFT, which in a few left the potential's cell as it was.", "In our tests the cohesive energies of 22 transition metals missed by 0.4 eV per atom on average, and a compound carries its elements' errors in proportion.", "The states at the Fermi level are averaged over about 0.1 eV.", "A label such as Mo1 counts that element's sites, in the structure's order.", "The formation energy is relative to bcc Ta, bcc Mo, α-Ga and graphite.", "Our list of phases has no other structure of this formula, so none was compared."], "values": {"formation_energy_eV_per_atom": -0.235, "energy_above_hull_meV_per_atom": 69, "cohesive_energy_eV_per_atom": 5.95, "band_gap_eV": 0.0, "states_at_fermi_level_per_eV_per_atom": 0.53, "unenhanced_sommerfeld_coefficient_mJ_per_K2_per_mol_of_atoms": 1.26, "density_g_per_cm3": 9.72, "volume_Å3_per_atom": 13.5, "magnetic_order": "none", "formation_energy_with_spin_orbit_eV_per_atom": -0.234, "band_gap_with_spin_orbit_eV": 0.0, "states_at_fermi_level_with_spin_orbit_per_eV_per_atom": 0.52, "dimensions_of_bonding": 3, "is_polar": true, "nearest_neighbours_Å": {"Mo–C": 2.11, "Ta–C": 2.17, "Mo–Ga": 2.72}, "neighbours": {"Ta": "3 C at 2.17 Å, 3 Ga at 2.81 Å, 3 Mo at 2.96 Å and 6 Ta at 3.09 Å", "Mo1 and Mo2": "3 C at 2.12 Å, 3 Ga at 2.72 to 2.74 Å and 9 Mo at 2.90 to 3.09 Å", "Mo3": "3 C at 2.11 Å, 3 Ga at 2.76 Å, 3 Ta at 2.96 Å and 6 Mo at 3.09 Å", "Ga1": "6 Mo (3 at 2.74 and 3 at 2.76 Å) and 6 Ga at 3.09 Å [anticuboctahedron]", "Ga2": "3 Mo at 2.72 Å, 3 Ta at 2.81 Å and 6 Ga at 3.09 Å [anticuboctahedron]", "C1": "6 Mo at 2.12 Å [CMo₆ octahedron, angles 86 to 94°]", "C2": "3 Mo at 2.11 Å and 3 Ta at 2.17 Å [CMo₃Ta₃ octahedron, angles 87 to 94°]"}, "lowest_mixture_of_other_formulas": [{"formula": "MoGa2", "space_group": "Cmcm", "share_of_atoms": 0.3, "formation_energy_eV_per_atom": -0.184, "structure_is_from": "Alexandria"}, {"formula": "MoC", "space_group": "P-6m2", "share_of_atoms": 0.25, "formation_energy_eV_per_atom": -0.159, "structure_is_from": "the Materials Project"}, {"formula": "TaC", "space_group": "Fm-3m", "share_of_atoms": 0.25, "formation_energy_eV_per_atom": -0.688, "structure_is_from": "the Materials Project"}, {"formula": "Mo3Ga", "space_group": "Pm-3n", "share_of_atoms": 0.2, "formation_energy_eV_per_atom": -0.187, "structure_is_from": "the Materials Project"}], "energy_above_that_mixture_meV_per_atom": 69}, "structure": {"cell": {"a": 3.091, "c": 13.057}, "sites": [["Ta", "1a", 0, 0, 0], ["Mo", "1a", 0, 0, 0.3235], ["Mo", "1b", "1/3", "2/3", 0.4986], ["Mo", "1b", "1/3", "2/3", 0.8191], ["Ga", "1a", 0, 0, 0.6582], ["Ga", "1b", "1/3", "2/3", 0.1662], ["C", "1c", "2/3", "1/3", 0.4111], ["C", "1c", "2/3", "1/3", 0.9058]], "relaxed_in": "r²SCAN", "before_relaxation": {"source": "a calculated one, made by putting other elements into a structure from the Materials Project or the Crystallography Open Database and relaxing it with the learned potential PET-OMat", "space_group": "P3m1", "cell": {"a": 3.104, "c": 13.194}, "sites": [["Ta", "1a", 0, 0, 0], ["Mo", "1a", 0, 0, 0.3263], ["Mo", "1b", "1/3", "2/3", 0.4987], ["Mo", "1b", "1/3", "2/3", 0.8214], ["Ga", "1a", 0, 0, 0.6601], ["Ga", "1b", "1/3", "2/3", 0.167], ["C", "1c", "2/3", "1/3", 0.4124], ["C", "1c", "2/3", "1/3", 0.9081]]}}, "notes_on_the_results": {"notes": ["Through its 3 C, Ta shares edges with 3 Mo, and corners with 6 Ta (Ta–C–Ta 91°) and 3 Mo. Through their 3 C, Mo1 and Mo2 each share edges with 3 Mo, and corners with 9 Mo (Mo–C–Mo 94 to 180°). Through its 3 C, Mo3 shares edges with 3 Ta, and corners with 3 Ta and 6 Mo (Mo–C–Mo 94°). That count leaves out Ga.", "No lower state came from starting with parallel or opposed spins."]}, "run_times": {"relaxation_and_ground_state": ["The learned potential PET-MAD, first guess at the structure, which DFT may not use (8 atoms): 12 s on 4 vCPUs (Intel Xeon).", "r²SCAN single point, 12 runs: from 9 s (8 atoms, 432 k-points, light settings) to 5.0 min (16 atoms, 288 k-points, spin-polarised, light settings) on 4 vCPUs, summing to 8.1 min.", "r²SCAN relaxation (8 atoms, 432 k-points, 5 steps): 22 s on 4 vCPUs (Intel Xeon Platinum 8488C).", "r²SCAN relaxation (8 atoms, 972 k-points, 5 steps): 8 s on 16 vCPUs (AMD EPYC).", "r²SCAN single point with band energies (8 atoms, 441 k-points, bands at 192 k-points): 14 s on 4 vCPUs (AMD EPYC 9R45).", "r²SCAN single point with density of states (8 atoms, 225 k-points, 1,800-point k-mesh for the density of states): 21 s on 4 vCPUs (Intel Xeon 6975P-C).", "r²SCAN+SOC single point with density of states (8 atoms, 225 k-points, 1,800-point k-mesh for the density of states): 58 s on 4 vCPUs (Intel Xeon 6975P-C).", "Together these used 43 vCPU-minutes."]}}